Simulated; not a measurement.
{"material": "amorphous Hf₀.₉Al₀.₁O₁.₁₉N₀.₅₁ on monolayer MoS₂", "family": "amorphous insulators on monolayer channels", "design": {"channel": "MoS2", "host": "Hf", "guest": "Al", "share": 0.1, "nitrogen": 0.3}, "what": "one periodic stack of amorphous Hf₀.₉Al₀.₁O₁.₁₉N₀.₅₁ and monolayer MoS₂, with two interfaces", "formula": "Al4Hf37Mo12H8N22O51S24", "method": "A stack is periodic, with one perfect trigonal prismatic sheet of 12 formula units between the two faces of a film of the insulator. The film was melted and quenched alone by the learned potential PET-MAD, with every mass set to 25 u, and four hydrogens on each face, which extra anions balance (two H₂O in an oxide). Restraints kept it within 21 Å, the anions apart, and each hydrogen on an anion near its face. That potential, with D3's dispersion, laid the sheet on the film and set the stack's height. Then r²SCAN+rVV10 relaxed its atoms for up to about eight steps at Γ, and r²SCAN at one other k-point lined up the sheet and the film's middle by the potentials at their atoms. The insulator's edges are medians over 6 cells of the glass alone, which PET-MAD quenched and r²SCAN relaxed. They are from PBE0 with 1/ε∞ of exact exchange, in one snapshot of PET-MAD's zero-point and 300 K vibrations. The sheet is cut from the 2H crystal, as r²SCAN+rVV10 relaxes that. Its edges are the free sheet's in HSE06, each moved as spin–orbit coupling moves r²SCAN's. The code is our DFT code, but for the crystal, the spin–orbit shifts and the glass's ε∞, which are VASP's.", "check_against_measurements": {"summary": "This method failed its check, against 20 barriers for holes by photoemission on MoS₂ and WS₂ of one or more layers. A change of insulator was 1.31 eV off (root mean square), where 0.5 was allowed and predicting no change gives 1.28. The values were 1.0 eV off, and the worst, one each of TiO₂ and ZnO, 2.5 eV. Three changes of channel on silica were 0.95 eV off, against 0.57. Six conduction edges by internal photoemission were from 0.4 eV too low to 1.4 eV too high. These figures are from before hydrogen was tethered to the anions in the melt. The channel's gap, which the barrier for electrons subtracts, is unchecked, as are the density, the permittivity and the bonds.", "properties": {}}, "caveats": ["The barriers rest on the dipoles of the film's faces, which the potential and the assumed amount of hydrogen set, and the standard errors leave that out. The potential feels no long-range field, and nothing keeps a film unpolarised. So a stack's barriers are for the film's middle, between faces whose own can differ by 2 eV. An insulator that is grown on a sheet may meet it quite differently, and its screening of the sheet's gap isn't included.", "A stack has a gap if r²SCAN gives it over 0.3 eV at its one k-point. The others are averaged in, and the mean is unsound if they are the majority.", "By our own rule, a cell is partly crystallised if its cations' strongest Bragg peak is over half a perfect crystal's. Glassy ones have 0.15 to 0.4 of it, and some lie between.", "The hybrid's gaps of these glasses can miss those of real films by about 2 eV either way. Silica's is 9.9 eV against a measured 8.9 (Afanas'ev and Stesmans, 2000).", "The quick quench leaves defects in some films, such as molecules of water, or silicon with under four anions."], "against_photoemission": "This very pair wasn't compared. In the check's HfO₂ on multilayer MoS₂, the barrier for holes is 0.19 eV above the median of 2 series of measurements (whose values span 0.2 eV). Nitrogen moves the valence edge, and this design may miss by another amount.", "this_stack": {"electron_barrier_ev": 1.952, "hole_barrier_ev": 0.34, "r2scan_gap_at_one_k_point_ev": 1.341}, "mean_of_all_stacks": {"electron_barrier_ev": 1.854, "hole_barrier_ev": 0.437, "percent_with_a_gap": 100.0}, "partly_crystallised": false, "strongest_bragg_peak_of_the_cations": 0.283, "closest_pair_across_without_hydrogen": {"atoms": "S–O", "angstrom": 3.04}, "hydrogens_on_no_anion": 0, "oxygens_with_two_or_more_hydrogens": 0, "quench_ps": 13.8, "structure_from_learned_potential": {"lattice_angstrom": [[11.0, 0.0, 0.0], [-5.5, 9.526, 0.0], [0.0, 0.0, 25.979]], "sites_fractional": [["Mo", 0.1679, 0.6698, 0.0562], ["S", 0.8351, 0.3365, 0.9964], ["S", 0.8353, 0.3368, 0.116], ["Mo", 0.3345, 0.003, 0.0564], ["S", 0.002, 0.6703, 0.9964], ["S", 0.0019, 0.6698, 0.1162], ["Mo", 0.1682, 0.1691, 0.0564], ["S", 0.8357, 0.8367, 0.9964], ["S", 0.8354, 0.8369, 0.1164], ["Mo", 0.3324, 0.5008, 0.0561], ["S", 0.0019, 0.1697, 0.9965], ["S", 0.002, 0.1705, 0.116], ["Mo", 0.5013, 0.8385, 0.0562], ["S", 0.1673, 0.5029, 0.9963], ["S", 0.1672, 0.503, 0.116], ["Mo", 0.502, 0.3362, 0.0563], ["S", 0.1681, 0.0028, 0.9967], ["S", 0.1682, 0.0032, 0.1162], ["Mo", 0.6701, 0.6698, 0.0564], ["S", 0.3346, 0.3355, 0.9964], ["S", 0.3347, 0.336, 0.1161], ["Mo", 0.8352, 0.0031, 0.0564], ["S", 0.5012, 0.6694, 0.9975], ["S", 0.5005, 0.6702, 0.1146], ["Mo", 0.6688, 0.1702, 0.0563], ["S", 0.3343, 0.8368, 0.9965], ["S", 0.3342, 0.8367, 0.1161], ["Mo", 0.8359, 0.5032, 0.0561], ["S", 0.5017, 0.1695, 0.9965], ["S", 0.5019, 0.1698, 0.1161], ["Mo", 0.0019, 0.8364, 0.0565], ["S", 0.6691, 0.5032, 0.9965], ["S", 0.6698, 0.5029, 0.116], ["Mo", 0.0013, 0.3364, 0.0562], ["S", 0.669, 0.0044, 0.9964], ["S", 0.6685, 0.004, 0.116], ["O", 0.307, 0.1983, 0.7033], ["Hf", 0.9136, 0.163, 0.7783], ["Hf", 0.9097, 0.5713, 0.5336], ["O", 0.8882, 0.6415, 0.4615], ["Hf", 0.0903, 0.8234, 0.4601], ["Hf", 0.005, 0.9305, 0.7718], ["O", 0.4738, 0.4328, 0.7541], ["Hf", 0.644, 0.0729, 0.7092], ["O", 0.2972, 0.1862, 0.3152], ["O", 0.2608, 0.9779, 0.5051], ["Hf", 0.5115, 0.4477, 0.5058], ["O", 0.8722, 0.6719, 0.2676], ["O", 0.831, 0.7824, 0.6131], ["O", 0.5007, 0.2433, 0.5138], ["O", 0.8066, 0.0125, 0.3588], ["Al", 0.8786, 0.1381, 0.305], ["O", 0.6, 0.3691, 0.297], ["Hf", 0.5476, 0.2, 0.5861], ["N", 0.2593, 0.4997, 0.7162], ["Hf", 0.1825, 0.0303, 0.3629], ["Hf", 0.8578, 0.4058, 0.6824], ["O", 0.6093, 0.8034, 0.8879], ["Hf", 0.6637, 0.5619, 0.6092], ["Hf", 0.2192, 0.9552, 0.5793], ["O", 0.7008, 0.7441, 0.4178], ["Al", 0.2168, 0.284, 0.4354], ["O", 0.0729, 0.1224, 0.4087], ["N", 0.1037, 0.61, 0.3518], ["O", 0.4427, 0.8026, 0.529], ["O", 0.6414, 0.9573, 0.6446], ["Hf", 0.9106, 0.2715, 0.476], ["O", 0.134, 0.3231, 0.812], ["N", 0.1196, 0.674, 0.4955], ["N", 0.5966, 0.6895, 0.683], ["N", 0.2638, 0.9298, 0.4096], ["O", 0.5318, 0.9973, 0.4521], ["N", 0.3943, 0.0373, 0.6241], ["N", 0.7048, 0.5422, 0.5353], ["Hf", 0.7187, 0.8789, 0.8268], ["Hf", 0.6755, 0.0777, 0.3907], ["O", 0.9641, 0.9093, 0.4884], ["O", 0.9654, 0.3505, 0.6292], ["O", 0.7326, 0.1706, 0.3125], ["O", 0.8652, 0.3765, 0.5263], ["Hf", 0.4433, 0.3351, 0.3552], ["O", 0.8448, 0.5339, 0.6159], ["O", 0.7051, 0.8967, 0.5494], ["O", 0.6961, 0.2257, 0.6448], ["N", 0.9074, 0.0483, 0.2535], ["O", 0.0259, 0.3016, 0.3171], ["O", 0.3521, 0.6996, 0.641], ["O", 0.5283, 0.7042, 0.7876], ["Hf", 0.2562, 0.3335, 0.7485], ["Hf", 0.9176, 0.9569, 0.558], ["Hf", 0.4294, 0.7, 0.7139], ["O", 0.1883, 0.8773, 0.314], ["O", 0.0531, 0.593, 0.6788], ["Hf", 0.9683, 0.7209, 0.6559], ["O", 0.4387, 0.576, 0.4797], ["O", 0.5771, 0.5939, 0.2207], ["O", 0.2899, 0.2988, 0.5003], ["O", 0.05, 0.7608, 0.5816], ["O", 0.2102, 0.5014, 0.5641], ["Hf", 0.4266, 0.1059, 0.4522], ["O", 0.1364, 0.9284, 0.6626], ["Hf", 0.4723, 0.6064, 0.4042], ["Hf", 0.291, 0.7999, 0.3632], ["O", 0.7717, 0.0411, 0.4575], ["Hf", 0.8212, 0.1567, 0.5992], ["N", 0.5271, 0.3539, 0.6237], ["Hf", 0.782, 0.8898, 0.6789], ["Hf", 0.5261, 0.327, 0.6999], ["N", 0.1203, 0.3908, 0.4616], ["O", 0.1948, 0.3212, 0.6329], ["Hf", 0.2575, 0.6086, 0.4929], ["Hf", 0.6678, 0.5669, 0.278], ["O", 0.5064, 0.586, 0.5772], ["Hf", 0.1189, 0.1196, 0.6562], ["O", 0.7912, 0.7458, 0.8074], ["Hf", 0.5205, 0.767, 0.5917], ["O", 0.4308, 0.8887, 0.7229], ["O", 0.5046, 0.9122, 0.3417], ["N", 0.9508, 0.1647, 0.5386], ["N", 0.1367, 0.0835, 0.578], ["O", 0.5729, 0.4717, 0.43], ["Hf", 0.881, 0.9412, 0.4168], ["Al", 0.7537, 0.6132, 0.4191], ["O", 0.7987, 0.5518, 0.3623], ["N", 0.5699, 0.2146, 0.3883], ["Al", 0.6158, 0.9621, 0.5053], ["Hf", 0.1724, 0.5006, 0.6434], ["Hf", 0.6836, 0.6283, 0.7454], ["Hf", 0.094, 0.4236, 0.375], ["N", 0.7343, 0.494, 0.7097], ["N", 0.8316, 0.2576, 0.7355], ["O", 0.3479, 0.6934, 0.4152], ["O", 0.9354, 0.0094, 0.8278], ["O", 0.6535, 0.1053, 0.5492], ["O", 0.3256, 0.1984, 0.4158], ["N", 0.9154, 0.0563, 0.6344], ["Hf", 0.159, 0.29, 0.5531], ["Hf", 0.9914, 0.7092, 0.3286], ["O", 0.5497, 0.5652, 0.336], ["Hf", 0.7373, 0.3393, 0.3472], ["N", 0.861, 0.2991, 0.402], ["N", 0.8857, 0.7964, 0.714], ["N", 0.0568, 0.1281, 0.7355], ["O", 0.188, 0.9393, 0.7668], ["N", 0.3025, 0.4163, 0.3828], ["O", 0.5147, 0.1523, 0.7298], ["N", 0.9844, 0.846, 0.3828], ["O", 0.7557, 0.0913, 0.8392], ["Hf", 0.3208, 0.9921, 0.7065], ["N", 0.7393, 0.9697, 0.748], ["H", 0.9793, 0.0988, 0.2257], ["H", 0.8453, 0.9476, 0.2429], ["H", 0.5373, 0.9536, 0.3081], ["H", 0.5363, 0.6155, 0.1921], ["H", 0.4735, 0.6481, 0.8164], ["H", 0.5729, 0.7679, 0.9217], ["H", 0.7658, 0.1228, 0.8744], ["H", 0.1441, 0.3005, 0.847]]}, "structure_after_r2scan": {"lattice_angstrom": [[11.0, 0.0, 0.0], [-5.5, 9.526, 0.0], [0.0, 0.0, 25.979]], "sites_fractional": [["Mo", 0.1383, 0.6574, 0.058], ["S", 0.8047, 0.3234, 0.9978], ["S", 0.8052, 0.3243, 0.1182], ["Mo", 0.3048, 0.9908, 0.0582], ["S", 0.972, 0.658, 0.9979], ["S", 0.9714, 0.6569, 0.1182], ["Mo", 0.1381, 0.1572, 0.0579], ["S", 0.8055, 0.8241, 0.9981], ["S", 0.8046, 0.8235, 0.1187], ["Mo", 0.3041, 0.4902, 0.0579], ["S", 0.971, 0.1567, 0.9978], ["S", 0.9718, 0.1575, 0.118], ["Mo", 0.4715, 0.8248, 0.0581], ["S", 0.1378, 0.4905, 0.9978], ["S", 0.138, 0.4903, 0.1181], ["Mo", 0.4719, 0.3242, 0.0578], ["S", 0.138, 0.9903, 0.998], ["S", 0.1381, 0.991, 0.1183], ["Mo", 0.6389, 0.6574, 0.0581], ["S", 0.3047, 0.3238, 0.9977], ["S", 0.305, 0.324, 0.118], ["Mo", 0.8049, 0.9903, 0.0583], ["S", 0.4714, 0.6573, 0.9983], ["S", 0.471, 0.6573, 0.1176], ["Mo", 0.6383, 0.1575, 0.0583], ["S", 0.3049, 0.8244, 0.998], ["S", 0.3047, 0.8241, 0.1183], ["Mo", 0.8052, 0.4906, 0.0577], ["S", 0.4716, 0.1571, 0.998], ["S", 0.4716, 0.1579, 0.1183], ["Mo", 0.9715, 0.824, 0.0583], ["S", 0.6386, 0.4911, 0.9976], ["S", 0.6391, 0.4902, 0.1177], ["Mo", 0.9714, 0.3237, 0.0579], ["S", 0.6387, 0.9915, 0.9982], ["S", 0.6384, 0.9909, 0.1185], ["O", 0.3172, 0.2008, 0.7032], ["Hf", 0.9244, 0.1694, 0.7774], ["Hf", 0.9158, 0.5737, 0.5332], ["O", 0.8945, 0.6432, 0.4603], ["Hf", 0.0979, 0.8248, 0.4594], ["Hf", 0.0141, 0.9343, 0.7721], ["O", 0.4834, 0.4356, 0.7553], ["Hf", 0.6518, 0.0751, 0.7078], ["O", 0.3041, 0.1908, 0.3137], ["O", 0.2672, 0.9813, 0.5042], ["Hf", 0.5212, 0.4533, 0.5039], ["O", 0.8842, 0.6783, 0.2653], ["O", 0.8365, 0.7857, 0.6144], ["O", 0.5093, 0.2474, 0.5135], ["O", 0.8187, 0.0206, 0.3576], ["Al", 0.8868, 0.146, 0.3043], ["O", 0.6091, 0.3736, 0.2957], ["Hf", 0.5594, 0.207, 0.5859], ["N", 0.269, 0.5015, 0.7157], ["Hf", 0.1918, 0.0348, 0.3622], ["Hf", 0.8685, 0.4098, 0.6812], ["O", 0.6255, 0.8141, 0.8895], ["Hf", 0.6701, 0.5643, 0.6095], ["Hf", 0.2289, 0.9578, 0.5782], ["O", 0.7092, 0.7488, 0.4158], ["Al", 0.2259, 0.288, 0.4343], ["O", 0.0832, 0.1259, 0.4079], ["N", 0.1117, 0.6167, 0.3522], ["O", 0.4528, 0.8065, 0.5283], ["O", 0.6501, 0.9555, 0.6444], ["Hf", 0.9203, 0.2753, 0.4765], ["O", 0.1448, 0.3261, 0.8116], ["N", 0.1265, 0.6755, 0.4955], ["N", 0.6066, 0.6894, 0.6834], ["N", 0.2723, 0.9335, 0.4093], ["O", 0.5418, 0.0035, 0.452], ["N", 0.4056, 0.043, 0.6233], ["N", 0.7122, 0.5444, 0.5355], ["Hf", 0.729, 0.8867, 0.8261], ["Hf", 0.6859, 0.0835, 0.3909], ["O", 0.9709, 0.9118, 0.4868], ["O", 0.9768, 0.3548, 0.6284], ["O", 0.7402, 0.1761, 0.3119], ["O", 0.8747, 0.3789, 0.5273], ["Hf", 0.449, 0.3403, 0.3536], ["O", 0.8534, 0.5385, 0.6151], ["O", 0.716, 0.9011, 0.5486], ["O", 0.7075, 0.228, 0.6443], ["N", 0.9103, 0.0611, 0.2494], ["O", 0.0354, 0.309, 0.3166], ["O", 0.364, 0.7008, 0.6406], ["O", 0.5375, 0.709, 0.788], ["Hf", 0.267, 0.3366, 0.748], ["Hf", 0.9264, 0.955, 0.5572], ["Hf", 0.4393, 0.7019, 0.7134], ["O", 0.1991, 0.8822, 0.3134], ["O", 0.0641, 0.5987, 0.677], ["Hf", 0.9775, 0.7253, 0.6551], ["O", 0.4472, 0.5804, 0.478], ["O", 0.5929, 0.5994, 0.2189], ["O", 0.3007, 0.3026, 0.4987], ["O", 0.0492, 0.7696, 0.5787], ["O", 0.2211, 0.5046, 0.5631], ["Hf", 0.4349, 0.1101, 0.4517], ["O", 0.1473, 0.93, 0.661], ["Hf", 0.4813, 0.6139, 0.403], ["Hf", 0.3, 0.8055, 0.3623], ["O", 0.7806, 0.0436, 0.4569], ["Hf", 0.8338, 0.1604, 0.5986], ["N", 0.5386, 0.3574, 0.626], ["Hf", 0.7928, 0.8938, 0.679], ["Hf", 0.5376, 0.33, 0.7021], ["N", 0.1289, 0.3919, 0.4611], ["O", 0.2057, 0.3243, 0.6318], ["Hf", 0.2659, 0.6117, 0.4925], ["Hf", 0.681, 0.5719, 0.2793], ["O", 0.5163, 0.5893, 0.5756], ["Hf", 0.1318, 0.1245, 0.655], ["O", 0.8033, 0.7548, 0.8076], ["Hf", 0.5308, 0.7709, 0.5906], ["O", 0.4387, 0.8907, 0.7216], ["O", 0.5153, 0.9134, 0.3421], ["N", 0.9608, 0.1659, 0.5377], ["N", 0.1464, 0.0869, 0.5771], ["O", 0.5832, 0.4772, 0.4288], ["Hf", 0.89, 0.9464, 0.4157], ["Al", 0.7623, 0.6183, 0.4172], ["O", 0.8048, 0.5589, 0.3592], ["N", 0.5792, 0.2174, 0.388], ["Al", 0.6262, 0.9672, 0.5049], ["Hf", 0.1836, 0.5033, 0.6422], ["Hf", 0.6965, 0.6327, 0.7461], ["Hf", 0.1006, 0.4287, 0.3752], ["N", 0.7458, 0.4968, 0.7109], ["N", 0.8395, 0.2583, 0.7333], ["O", 0.3524, 0.6953, 0.4145], ["O", 0.9455, 0.0174, 0.828], ["O", 0.6636, 0.1086, 0.5491], ["O", 0.3361, 0.2024, 0.4141], ["N", 0.9264, 0.0595, 0.6342], ["Hf", 0.169, 0.2918, 0.5518], ["Hf", 0.0017, 0.7154, 0.3268], ["O", 0.5558, 0.5699, 0.334], ["Hf", 0.744, 0.3426, 0.3468], ["N", 0.8702, 0.3027, 0.4019], ["N", 0.8959, 0.7989, 0.7142], ["N", 0.066, 0.1288, 0.7352], ["O", 0.1959, 0.9422, 0.7659], ["N", 0.3129, 0.421, 0.3821], ["O", 0.5239, 0.1535, 0.7303], ["N", 0.9927, 0.8504, 0.3813], ["O", 0.7642, 0.0987, 0.8377], ["Hf", 0.3297, 0.9952, 0.7062], ["N", 0.7482, 0.9735, 0.7481], ["H", 0.9985, 0.1081, 0.2279], ["H", 0.8538, 0.9588, 0.2396], ["H", 0.5509, 0.952, 0.3083], ["H", 0.4983, 0.5768, 0.2119], ["H", 0.4823, 0.65, 0.8162], ["H", 0.56, 0.7862, 0.9173], ["H", 0.7767, 0.1311, 0.8727], ["H", 0.1448, 0.2814, 0.8436]]}, "definitions": "The barrier for holes is the channel's valence edge less the insulator's, and that for electrons is the insulator's conduction edge less the channel's. By our own rule, the glass's valence edge passes over one filled level for every 20 anions, which in oxides usually puts it 0.2 to 0.7 eV under the highest, and with nitrogen can put it further. Its conduction edge passes over up to as many empty levels that are spread over fewer than ten atoms.", "run_times": ["r²SCAN and HSE06 on the channel in our DFT code, 2 runs (3 to 12 atoms): 8 to 30 s each on 16 vCPUs (AMD EPYC, Intel Xeon).", "melt, quench and vibrations of the glass with PET-MAD, 6 runs (105 atoms): 884 to 3,028 s each on 4 vCPUs (AMD EPYC, Intel Xeon).", "r²SCAN relaxation of the glass in our DFT code, 6 runs (105 atoms): 165 to 512 s each on 16 vCPUs (AMD EPYC, Intel Xeon).", "levels of the glass in our DFT code, once with HSE06 and twice with dielectric-dependent PBE0, 6 runs (105 atoms): 536 to 952 s each on 16 vCPUs (AMD EPYC, Intel Xeon).", "melt and quench of the film with PET-MAD, 16 runs (122 atoms): 1,009 to 1,799 s each on 4 vCPUs (AMD EPYC, Intel Xeon).", "relaxation of the sheet on the film with PET-MAD and D3, 16 runs (158 atoms): 444 to 797 s each on 4 vCPUs (AMD EPYC).", "r²SCAN+rVV10 relaxation of the stack in our DFT code, 16 runs (158 atoms): 113 to 190 s each on 16 vCPUs (AMD EPYC, Intel Xeon)."]}